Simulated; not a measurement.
{"formula": "MnSb2O6", "space_group": "P321", "property": "refractive index and optical absorption", "method": {"name": "r²SCAN+U by independent particles, moved to HSE06's gap, without excitons, local fields, phonons or spin–orbit coupling", "program": "dft", "known_error": "We have no test on magnets, and in our tests on 54 other crystals with direct gaps over 1.2 eV, it missed the refractive index measured below the gap by 3% on average."}, "notes": ["In a magnet one shift for all transitions is crude, and those within an ion's own shell, which colour many such crystals, are missing. If p, d or f levels of Sb form a band edge, spin–orbit coupling mixes them, which can brighten a weak or forbidden transition, though not one that parity forbids.", "The onsets share the error of HSE06's gap. In our tests on eight chalcogenides of divalent manganese, HSE06 missed the measured gap by 0.3 eV on average, and was about 1 eV too narrow in the one oxide.", "The remaining notes are on the crystal's structure and ground state.", "In our tests on oxides of divalent Mn or Ni, the gap in r²SCAN with a U was mostly too narrow, by up to 1.8 eV.", "r²SCAN+U can choose the wrong magnetic order, or give one to a crystal that really has none."], "caution": "Some of these results are doubtful; see the notes after them.", "structure": {"cell": {"a": 8.84, "c": 4.737}, "sites": [["Mn", "3e", 0.3681, 0, 0], ["Sb", "1a", 0, 0, 0], ["Sb", "2d", "1/3", "2/3", 0.4934], ["Sb", "3f", 0.6954, 0, 0.5], ["O", "6g", 0.104, 0.2128, 0.2366], ["O", "6g", 0.1174, 0.589, 0.2711], ["O", "6g", 0.2206, 0.7752, 0.7184]], "relaxed_in": "r²SCAN+U (U = 1.7 eV on Mn)", "starting_structure": "a measured one from the Crystallography Open Database"}, "values": {"refractive_index_at_long_wavelengths": 1.97, "electronic_permittivity": 3.87, "refractive_index_at_589_nm": 2.02, "refractive_index_at_589_nm_by_polarisation": {"across c": 2.04, "along c": 2.0}, "birefringence_at_long_wavelengths": 0.041, "birefringence_at_589_nm": 0.039, "abbe_number": null, "onset_of_direct_absorption_at_1_per_μm_eV": 3.0, "onset_above_band_gap_eV": 1.05, "onset_of_direct_absorption_at_10_per_μm_eV": 4.14, "direct_absorption_at_589_nm_per_μm": 0.022, "efficiency_of_an_ideal_solar_cell_0.5_μm_thick_by_direct_absorption_percent": 6.0}, "ground_state": {"method": "r²SCAN+U", "program": "dft", "energy_above_hull_meV_per_atom": 0, "magnetic_order": "ferrimagnetic", "kind_of_order_is_decided_in_this_method": false}, "notes_on_the_results": {"notes": ["Every transition is moved up by 0.87 eV, which makes the least direct gap 1.95 eV, as in HSE06. That is also its band gap.", "The transition across r²SCAN+U's least direct gap, at Γ, is forbidden or nearly so: its Kane energy 2|p|²/m is under 0.01 eV. The first transition at that point whose mean Kane energy is 1 eV or more lies 1.89 eV higher.", "Direct absorption that is under 1 per μm, but can still matter in a thick piece, begins at the least direct gap of 1.95 eV.", "The polarisations' onsets lie close together: their spread, from where one reaches 1 per μm to where all do, is 0.03 eV.", "Light of 589 nm lies above the direct gap, so the index there is the real part of a complex one, which we haven't tested and which can change fast with the wavelength. The mean index rises by 0.0492 from 656 to 486 nm, for an Abbe number of 20.8, which doesn't count, since the crystal absorbs at or near those wavelengths.", "Sunlight (AM1.5G) offers 15.8 mA/cm² above the band gap of 1.95 eV, of which a film 500 nm thick on a mirror, with no reflection at its front, absorbs 4.0. With only the radiative loss of a perfect absorber with that gap, a film's efficiency would be 6.0%.", "The remaining notes are on the crystal's structure and ground state.", "The magnetic order is undecided, since the lowest states are too close to rank with confidence.", "The gap depends on the order: in r²SCAN+U and on the same k-points, another state, with opposed spins and no net moment, has a gap that is 0.20 eV wider."]}, "run_times": {"this_property": ["HSE06 single point with band energies (27 atoms, 36 k-points, bands at 4 k-points, spin-polarised): 2.5 min on 16 vCPUs (AMD EPYC).", "r²SCAN+U single point with independent-particle optics, 2 runs (27 atoms, 144 k-points, spin-polarised): 2.9 min (1 k-point for the optics, 49 empty bands) and 27 min (88 empty bands) on 16 vCPUs (AMD EPYC).", "Together these used 8.7 vCPU-hours."]}}